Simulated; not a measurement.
{"material": "amorphous SiO₂/largely crystalline HfO₂ with an oxide layer of 50% Tb and 50% Tm", "family": "dipole layers between amorphous silica and largely crystalline hafnia", "design": {"dopant": "Tb", "codopant": "Tm", "share": 50}, "added_cations_1e14_per_cm2": {"Tb": 3.63, "Tm": 3.63}, "method": "Learned potentials made this structure. NEP89 quenched the two films, and PET-MAD relaxed them, and then, with every mass set to 25 u, melted the middle of the stack at 5000 K, held it at 3200 K for 4.5 ps, cooled it to 1400 K in 9 ps and then to 100 K, and relaxed it. r²SCAN in our DFT code at 500 eV (PAW, Γ point, dipole correction) then relaxed it for up to 12 steps, towards 0.12 eV/Å. Atoms tagged 0 stayed where the potentials put them, and those tagged 2 moved as one body. The undoped stacks' and crystalline oxides' values were calculated beforehand in our DFT code, with the same PAW files. A threshold shift is the vacuum step of a blank, which is the same stack with a layer of HfO₂, less this stack's. The learned potential is poor for open 4f shells, so it melted Y in place of Tb, and only the DFT relaxation tells the two apart. There Tb is trivalent, with its 4f electrons held in the core, so their levels are left out of the gap. The learned potential is poor for open 4f shells, so it melted Lu in place of Tm, and only the DFT relaxation tells the two apart. There Tm is trivalent, with its 4f electrons held in the core, so their levels are left out of the gap.", "check_against_measurements": "This method missed its check: for six elements, differences between mean shifts were 0.32 V off, where 0.25 was allowed and predicting no change gives 0.44. That supports a large change's direction, and not its size. The other quantities are unchecked. No measured shift was compared for Tb. No measured shift was compared for Tm.", "limits": "There is no silicon channel, gate metal or fixed charge, and the layer was put at the interface by hand. The potentials have no explicit long-range electrostatics. PET-MAD's energies favour large dipoles more than r²SCAN's do, so it probably exaggerates differences between layers. The slab's free faces can set its gap. The melt's height is fixed by an assumed volume for each oxide, which the added thickness mostly repeats.", "note": "This is one small glass. Its step scatters from glass to glass by 0.6 to 1.2 V, depending on the layer, so only the mean of many is a prediction. A state's shares are as our DFT code divides it among the atoms, and another division would give other shares.", "caution": "Some of these results are doubtful; see the notes after them.", "zero_of_the_shifts": "The blank only adds HfO₂ to HfO₂, which should shift nothing, yet its vacuum step lies 0.26 ± 0.05 V from that of the stack with no layer, for an unknown cause. So the zero of these shifts is unsure by about that much, and those from the blank were mostly more negative than the measured ones.", "threshold_shift_of_all_cells_V": {"mean": -0.295, "standard_error": 0.077, "cells": 128, "mean_from_the_stack_with_no_layer": -0.03}, "r2SCAN": {"vacuum_step_hafnia_less_silica_eV": -1.363, "slab_gap_eV": 3.928, "highest_filled_state_shares": {"O": 0.93, "Si": 0.02, "Hf": 0.02, "Tb": 0.01, "Tm": 0.01}, "lowest_empty_state_shares": {"O": 0.44, "Si": 0.0, "Hf": 0.55, "Tb": 0.0, "Tm": 0.0}, "threshold_shift_V": -0.032, "largest_force_left_eV_per_angstrom": 0.047, "dopants": {"Tb": {"effective_coordination_number": 5.63, "oxygen_bond_angstrom": 2.283, "share_of_its_oxygens_on_Si": 0.2, "share_of_its_oxygens_on_Hf": 0.75}, "Tm": {"effective_coordination_number": 4.36, "oxygen_bond_angstrom": 2.15, "share_of_its_oxygens_on_Si": 0.62, "share_of_its_oxygens_on_Hf": 0.25}}, "Si_O_Si_bridges": 41, "oxygens_on_one_Si": 14, "O_O_bonds": 0}, "structure_from_the_learned_potentials": {"cell_angstrom": [10.5, 10.5, 29.0], "elements": "O O Si O Si O O O O O Si Si O O O O O O O Si O O Si O O O O O Si O O O O Si O Si O Si O O Si O O O Si O O O Si O Si Si Si Si Si O O O O O O O O O Si Si Si Si O Si O Si O O O Hf O O O O O O O Hf Hf O O O O O Hf Hf O O O O O O Hf Hf O O Hf O Hf O O Hf Hf O Hf Hf O O Hf O Hf O O Hf O O O O O O Hf O Hf O O Hf O O O Hf O Hf Hf O O Hf Hf O O O Tb O O Tb O Tm O Tb O Tm Tb Tm Tm O O O O O", "tags": "11101100100001111100010011001010101110101001101101000000001100000111111121221212111222211121221111211111122112211222122221212222112211121122211211111111111111111111", "positions_angstrom": [[2.086, 3.264, 11.946], [10.249, 4.677, 9.45], [1.311, 0.685, 9.197], [2.556, 7.418, 8.603], [2.314, 1.623, 11.812], [9.694, 8.776, 18.267], [2.048, 0.667, 7.776], [3.734, 3.728, 5.843], [1.273, 9.636, 9.713], [0.396, 8.59, 7.559], [4.088, 7.032, 8.253], [5.14, 9.681, 6.724], [4.251, 5.845, 7.165], [3.77, 1.416, 12.467], [5.766, 1.452, 14.152], [7.056, 3.976, 12.461], [0.267, 7.254, 9.816], [0.91, 5.508, 11.682], [7.866, 5.01, 7.454], [4.957, 4.532, 6.527], [5.914, 10.472, 7.925], [8.219, 0.013, 9.196], [1.022, 4.642, 8.416], [4.654, 8.32, 7.463], [8.524, 2.24, 10.742], [6.496, 8.921, 10.163], [7.579, 8.41, 7.754], [7.849, 2.363, 8.193], [8.738, 9.468, 17.124], [9.134, 9.117, 5.682], [9.652, 9.649, 15.772], [1.551, 3.405, 7.505], [6.93, 4.07, 9.876], [1.189, 8.236, 8.907], [6.014, 6.331, 14.537], [10.205, 5.928, 10.548], [3.06, 8.06, 11.469], [7.139, 3.821, 8.273], [3.6, 5.419, 11.735], [9.204, 5.132, 5.311], [2.242, 4.662, 11.168], [6.347, 9.361, 5.648], [3.873, 10.435, 6.051], [2.25, 4.764, 9.539], [6.346, 8.769, 11.775], [7.524, 7.031, 5.567], [5.544, 7.294, 11.951], [10.359, 1.408, 9.051], [2.306, 0.413, 6.193], [2.285, 1.495, 10.183], [7.704, 5.474, 5.905], [7.001, 9.549, 8.749], [0.225, 5.644, 5.698], [2.143, 3.384, 5.963], [7.676, 8.526, 6.129], [5.615, 3.677, 7.744], [6.231, 4.824, 5.499], [2.024, 1.841, 5.459], [4.701, 6.67, 9.683], [7.774, 3.411, 15.374], [0.423, 7.21, 5.242], [0.58, 5.734, 7.292], [1.295, 9.807, 5.527], [1.266, 4.502, 5.134], [0.193, 8.676, 5.967], [4.116, 6.926, 11.193], [7.151, 3.054, 11.165], [8.758, 1.527, 9.296], [8.858, 6.089, 11.32], [8.471, 4.812, 15.569], [6.081, 1.844, 11.41], [5.337, 1.093, 12.657], [9.204, 6.87, 22.032], [8.779, 3.377, 18.802], [7.455, 9.622, 23.805], [5.707, 8.334, 23.425], [0.753, 1.788, 15.264], [2.209, 4.35, 21.842], [2.743, 6.861, 14.155], [3.959, 1.94, 23.864], [5.873, 6.404, 18.305], [4.602, 8.739, 16.614], [10.006, 4.641, 16.162], [9.211, 3.091, 23.43], [0.456, 0.506, 22.331], [5.713, 4.342, 21.845], [0.46, 1.94, 23.859], [5.65, 1.055, 17.957], [4.118, 6.185, 16.364], [7.484, 6.115, 20.3], [9.205, 8.334, 23.424], [9.051, 7.723, 19.908], [3.952, 9.624, 23.8], [7.456, 7.182, 23.852], [0.36, 0.915, 20.265], [1.729, 4.639, 17.882], [3.898, 6.326, 20.227], [0.622, 7.111, 20.03], [7.456, 5.751, 22.325], [5.993, 7.121, 16.357], [2.156, 9.821, 18.919], [3.553, 2.97, 19.432], [5.775, 7.479, 19.997], [0.597, 1.966, 18.002], [2.469, 8.062, 19.971], [3.954, 7.184, 23.851], [3.956, 4.379, 23.797], [2.155, 1.462, 19.324], [1.014, 3.322, 16.348], [0.452, 9.625, 23.796], [3.955, 5.753, 22.325], [7.612, 4.94, 18.631], [7.34, 8.643, 19.67], [7.461, 1.938, 23.866], [3.957, 0.506, 22.337], [0.458, 4.381, 23.793], [2.765, 7.702, 15.963], [5.71, 9.592, 21.847], [2.207, 6.872, 22.027], [5.711, 3.088, 23.432], [2.209, 1.62, 22.043], [4.383, 8.731, 19.466], [5.706, 6.866, 22.035], [9.25, 6.211, 18.579], [2.204, 9.596, 21.842], [9.209, 4.345, 21.842], [2.21, 3.092, 23.428], [5.71, 1.617, 22.05], [4.21, 10.151, 18.029], [7.548, 8.527, 16.465], [9.207, 1.621, 22.046], [7.458, 0.503, 22.338], [2.95, 1.07, 17.407], [7.559, 5.608, 16.673], [0.783, 7.026, 16.069], [2.206, 8.336, 23.421], [2.284, 9.437, 15.13], [5.536, 2.035, 19.743], [0.456, 5.755, 22.32], [7.461, 4.378, 23.8], [9.201, 9.596, 21.845], [9.179, 1.533, 19.236], [0.644, 6.271, 17.907], [0.457, 7.185, 23.847], [5.504, 9.978, 12.393], [2.02, 4.326, 14.928], [1.035, 0.157, 16.449], [1.364, 0.521, 12.446], [0.184, 7.959, 13.376], [4.109, 4.934, 14.575], [7.403, 1.22, 20.215], [7.278, 5.99, 12.673], [4.043, 0.657, 20.153], [0.724, 5.9, 14.067], [4.667, 3.636, 16.215], [6.142, 2.233, 16.017], [4.016, 4.786, 18.254], [1.916, 9.06, 12.979], [8.924, 8.267, 14.349], [8.788, 5.94, 14.359], [8.488, 0.478, 17.667], [2.364, 7.344, 18.076], [6.01, 3.739, 18.793], [7.633, 8.432, 12.693]]}, "structure_after_r2SCAN": {"cell_angstrom": [10.5, 10.5, 29.0], "elements": "O O Si O Si O O O O O Si Si O O O O O O O Si O O Si O O O O O Si O O O O Si O Si O Si O O Si O O O Si O O O Si O Si Si Si Si Si O O O O O O O O O Si Si Si Si O Si O Si O O O Hf O O O O O O O Hf Hf O O O O O Hf Hf O O O O O O Hf Hf O O Hf O Hf O O Hf Hf O Hf Hf O O Hf O Hf O O Hf O O O O O O Hf O Hf O O Hf O O O Hf O Hf Hf O O Hf Hf O O O Tb O O Tb O Tm O Tb O Tm Tb Tm Tm O O O O O", "tags": "11101100100001111100010011001010101110101001101101000000001100000111111121221212111222211121221111211111122112211222122221212222112211121122211211111111111111111111", "positions_angstrom": [[2.396, 3.312, 11.912], [10.28, 4.623, 9.462], [1.285, 0.699, 9.187], [2.556, 7.418, 8.603], [2.295, 1.676, 11.745], [9.953, 9.254, 18.077], [2.048, 0.667, 7.776], [3.734, 3.728, 5.843], [1.261, 9.648, 9.709], [0.396, 8.59, 7.559], [4.088, 7.032, 8.253], [5.14, 9.681, 6.724], [4.251, 5.845, 7.165], [3.664, 1.036, 12.394], [5.697, 1.666, 14.055], [6.935, 4.088, 12.431], [0.296, 7.227, 9.796], [1.0, 5.485, 11.646], [7.866, 5.01, 7.454], [4.957, 4.532, 6.527], [5.914, 10.472, 7.925], [8.211, 0.008, 9.22], [1.022, 4.642, 8.416], [4.654, 8.32, 7.463], [8.382, 2.223, 10.778], [6.435, 8.947, 10.131], [7.579, 8.41, 7.754], [7.849, 2.363, 8.193], [8.966, 9.868, 16.908], [9.134, 9.117, 5.682], [9.863, 9.988, 15.544], [1.551, 3.405, 7.505], [6.921, 4.121, 9.857], [1.189, 8.236, 8.907], [6.291, 6.649, 14.435], [10.289, 5.891, 10.526], [3.187, 8.22, 11.316], [7.139, 3.821, 8.273], [3.66, 5.558, 11.712], [9.204, 5.132, 5.311], [2.372, 4.71, 11.124], [6.347, 9.361, 5.648], [3.873, 10.435, 6.051], [2.292, 4.796, 9.501], [6.43, 8.828, 11.74], [7.524, 7.031, 5.567], [5.609, 7.369, 11.942], [10.326, 1.424, 9.095], [2.306, 0.413, 6.193], [2.27, 1.556, 10.124], [7.704, 5.474, 5.905], [7.001, 9.549, 8.749], [0.225, 5.644, 5.698], [2.143, 3.384, 5.963], [7.676, 8.526, 6.129], [5.615, 3.677, 7.744], [6.231, 4.824, 5.499], [2.024, 1.841, 5.459], [4.77, 6.684, 9.651], [8.025, 3.728, 15.154], [0.423, 7.21, 5.242], [0.58, 5.734, 7.292], [1.295, 9.807, 5.527], [1.266, 4.502, 5.134], [0.193, 8.676, 5.967], [4.201, 7.038, 11.137], [7.04, 3.124, 11.157], [8.718, 1.533, 9.334], [8.946, 6.054, 11.275], [8.75, 5.108, 15.414], [5.866, 1.996, 11.356], [5.28, 1.134, 12.609], [9.487, 7.253, 21.812], [9.103, 3.772, 18.632], [7.738, 10.006, 23.585], [5.99, 8.717, 23.206], [1.022, 2.108, 15.09], [2.492, 4.733, 21.622], [2.994, 7.213, 13.991], [4.241, 2.323, 23.644], [6.154, 6.763, 18.123], [4.863, 9.095, 16.4], [10.294, 4.914, 15.973], [9.494, 3.474, 23.21], [0.739, 0.889, 22.111], [5.995, 4.725, 21.625], [0.743, 2.323, 23.639], [5.909, 1.398, 17.75], [4.38, 6.536, 16.188], [7.772, 6.506, 20.093], [9.488, 8.718, 23.204], [9.336, 8.131, 19.687], [4.235, 10.007, 23.58], [7.739, 7.566, 23.632], [0.642, 1.275, 20.057], [2.012, 4.947, 17.727], [4.185, 6.72, 20.031], [0.903, 7.468, 19.82], [7.739, 6.134, 22.106], [6.246, 7.482, 16.205], [2.434, 10.18, 18.671], [3.852, 3.32, 19.258], [6.06, 7.868, 19.793], [0.843, 2.31, 17.818], [2.759, 8.424, 19.753], [4.236, 7.568, 23.632], [4.239, 4.763, 23.577], [2.438, 1.83, 19.126], [1.335, 3.624, 16.173], [0.735, 10.008, 23.576], [4.238, 6.136, 22.106], [7.908, 5.307, 18.452], [7.618, 9.033, 19.472], [7.743, 2.321, 23.646], [4.24, 0.889, 22.118], [0.741, 4.764, 23.573], [3.02, 8.032, 15.794], [5.993, 9.976, 21.627], [2.49, 7.256, 21.808], [5.994, 3.471, 23.212], [2.492, 2.003, 21.823], [4.663, 9.092, 19.213], [5.989, 7.25, 21.815], [9.509, 6.643, 18.335], [2.487, 9.979, 21.622], [9.492, 4.728, 21.622], [2.492, 3.475, 23.208], [5.992, 2.0, 21.83], [4.452, 10.521, 17.788], [7.78, 8.887, 16.326], [9.49, 2.004, 21.826], [7.741, 0.886, 22.119], [3.201, 1.479, 17.198], [7.839, 5.915, 16.503], [1.048, 7.341, 15.92], [2.488, 8.72, 23.201], [2.518, 9.77, 14.993], [5.819, 2.379, 19.532], [0.738, 6.138, 22.1], [7.744, 4.762, 23.58], [9.483, 9.979, 21.625], [9.476, 1.908, 19.004], [0.931, 6.575, 17.748], [0.74, 7.568, 23.628], [5.704, 10.057, 12.448], [2.321, 4.647, 14.768], [1.242, 0.462, 16.31], [1.19, 0.722, 12.357], [0.427, 8.215, 13.195], [4.385, 5.266, 14.384], [7.699, 1.592, 19.998], [7.415, 6.095, 12.626], [4.316, 1.007, 19.938], [0.959, 6.182, 13.935], [4.955, 4.0, 16.061], [6.376, 2.549, 15.826], [4.314, 5.14, 18.057], [2.164, 9.366, 12.844], [9.164, 8.557, 14.127], [9.046, 6.219, 14.202], [8.726, 0.903, 17.404], [2.646, 7.661, 17.895], [6.319, 4.087, 18.61], [7.796, 8.478, 12.502]]}, "notes_on_the_results": {"known_limit": "Where our DFT code holds a lanthanide's 4f shell in the core, it uses pslibrary's PAW files with an added f projector. That projector was set by agreement with VASP, so a repeat in VASP isn't wholly independent. "}, "run_times": ["melt and quench of 2 cells with the learned potential PET-MAD, 64 runs (164 atoms): 1,967 to 5,433 s each on 4 vCPUs (AMD EPYC, Intel Xeon).", "r²SCAN relaxation in our DFT code, 128 runs (164 atoms): 155 to 978 s each on 16 vCPUs (AMD EPYC, Intel Xeon).", "HSE06 single point in our DFT code, 4 runs (164 atoms): 608 to 1,750 s each on 16 vCPUs (AMD EPYC, Intel Xeon)."]}